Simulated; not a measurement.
{"formula": "CsCuS4", "space_group": "P2_12_12_1", "property": "Seebeck coefficient against doping and temperature", "of": {"carriers": "electrons"}, "method": {"name": "Boltzmann equation at a constant relaxation time, on r²SCAN's bands with spin–orbit coupling and without rVV10", "program": "The DFT code and BoltzTraP2 26.3.1", "known_error": "In our only tests with gaps over 1 eV in r²SCAN, on three oxides and TiCoSb, whose gaps reach 2.2 eV, it fell short of all 14 measured coefficients, typically by a third. Our checks add no k-points between the lines that a note describes, so a value can occasionally be off by several times what they show, above all where many bands cross near an edge, as in a supercell."}, "notes": ["Each mass is that of one parabolic band with as many electrons and the same conductivity or Seebeck coefficient.", "While one sign of carrier conducts, the coefficient depends on how the relaxation time changes with energy, and not on its length. The second set of values has scattering in proportion to the density of states, which in doped crystals missed measurements by more, nearly always falling short, and sometimes had the wrong sign.", "Doping only moves the Fermi level in the static crystal's bands, which is crude at 10²¹ per cm³. Phonon drag and polarons are left out, and whether the crystal can be so doped or so heated isn't calculated.", "The remaining notes are on the crystal's structure and ground state.", "r²SCAN+rVV10 puts Cu's and Ag's filled d levels too high, so such a compound's gap is typically 0.6 to 1.1 eV too narrow, and can close."], "caution": "Some of these results are doubtful; see the notes after them.", "values": {"net_doping_per_cm3": [1e+18, 1e+19, 1e+20, 1e+21], "seebeck_coefficient_microvolt_per_K": {"300 K": [-755, -556, -358, -155], "600 K": [-786, -587, -388, -185], "900 K": [-802, -604, -405, -202]}, "seebeck_coefficient_with_scattering_by_density_of_states_microvolt_per_K": {"300 K": [-738, -540, -342, -147], "600 K": [-785, -587, -388, -188], "900 K": [-806, -608, -409, -208]}, "seebeck_coefficient_by_axis_microvolt_per_K": {"a": {"300 K": [-756, -557, -358, -154], "600 K": [-784, -586, -387, -183], "900 K": [-799, -601, -402, -199]}, "b": {"300 K": [-726, -528, -330, -147], "600 K": [-805, -606, -408, -214], "900 K": [-847, -648, -450, -254]}, "c": {"300 K": [-762, -564, -369, null], "600 K": [null, null, null, null], "900 K": [null, null, null, null]}}, "conductivity_over_relaxation_time_1e18_per_ohm_m_s": {"300 K": [0.013, 0.13, 1.3, 12], "600 K": [0.0098, 0.098, 0.98, 9.1], "900 K": [0.0075, 0.075, 0.74, 6.9]}, "conductivity_over_relaxation_time_by_axis_1e18_per_ohm_m_s": {"a": {"300 K": [0.038, 0.38, 3.8, 36], "600 K": [0.028, 0.28, 2.8, 26], "900 K": [0.021, 0.21, 2.1, 19]}, "b": {"300 K": [0.0012, 0.012, 0.12, 0.97], "600 K": [0.00088, 0.0088, 0.087, 0.81], "900 K": [0.00077, 0.0077, 0.077, 0.75]}, "c": {"300 K": [0.00035, 0.0035, 0.034, null], "600 K": [null, null, null, null], "900 K": [null, null, null, null]}}, "undoped_seebeck_coefficient_microvolt_per_K": {"900 K": -444}, "undoped_seebeck_coefficient_with_scattering_by_density_of_states_microvolt_per_K": {"900 K": -292}, "undoped_seebeck_coefficient_by_axis_microvolt_per_K": {"a": {"900 K": -472}, "b": {"900 K": -14}, "c": {"900 K": null}}, "undoped_conductivity_over_relaxation_time_1e18_per_ohm_m_s": {"900 K": 9.6e-05}, "undoped_conductivity_over_relaxation_time_by_axis_1e18_per_ohm_m_s": {"a": {"900 K": 0.00027}, "b": {"900 K": 1.4e-05}, "c": {"900 K": null}}, "undoped_carriers_of_each_sign_per_cm3": {"900 K": 8900000000000000.0}, "fermi_level_above_the_conduction_band_bottom_eV": {"300 K": [-0.17, -0.11, -0.05, 0.02], "600 K": [-0.39, -0.27, -0.15, -0.02], "900 K": [-0.62, -0.44, -0.26, -0.07]}, "conductivity_mass_in_electron_masses": {"300 K": [2.2, 2.2, 2.2, 2.3], "600 K": [2.9, 2.9, 2.9, 3.1], "900 K": [3.8, 3.8, 3.8, 4.1]}, "seebeck_mass_in_electron_masses": {"300 K": [7.6, 7.6, 7.5, 6.4], "600 K": [4.8, 4.8, 4.8, 4.2], "900 K": [3.6, 3.6, 3.6, 3.3]}, "highest_power_factor_over_relaxation_time_1e10_W_per_m_K2_s": {"300 K": 31, "600 K": 31, "900 K": 28}, "doping_at_that_power_factor_per_cm3": {"300 K": 7e+20, "600 K": 9e+20, "900 K": 1e+21}, "seebeck_coefficient_at_that_power_factor_microvolt_per_K": {"300 K": -186, "600 K": -199, "900 K": -202}, "gap_of_these_bands_eV": 1.97}, "structure": {"cell": {"a": 5.208, "b": 8.713, "c": 13.472}, "sites": [["Cs", "4a", 0.1633, 0.0713, 0.3353], ["Cu", "4a", 0.0338, 0.1423, 0.0623], ["S", "4a", 0.0682, 0.568, 0.9239], ["S", "4a", 0.1212, 0.706, 0.5926], ["S", "4a", 0.1506, 0.3597, 0.8486], ["S", "4a", 0.1818, 0.9007, 0.0963]], "relaxed_in": "r²SCAN+rVV10", "starting_structure": "a measured one from the Crystallography Open Database"}, "ground_state": {"method": "r²SCAN+rVV10", "program": "dft", "energy_above_hull_meV_per_atom": 5, "magnetic_order": "none"}, "notes_on_the_results": {"notes": ["The bands have a gap of 1.97 eV, against a gap of 1.98 eV without spin–orbit coupling.", "The sums count the calculated bands' states within 1.2 eV of the band edges, with BoltzTraP2's limit on the Fermi function's argument (fd._FD_XMAX) set to 60. For the second set, our script finds the mean squared velocity at each energy in bins of 0.005 meV, on up to eight randomly shifted k-meshes.", "BoltzTraP2 interpolated the bands from 396 k-points that symmetry leaves distinct, and misses further points near the edges by about 1 meV. The crystal's lattice planes lie up to 13.5 Å apart, so each k-point near a band edge was put on a line of 16 across the zone, at right angles to those planes. As a check, the sums were repeated with lines of half as many, and with a Fourier series that is smoother from one line to the next, each time with other random shifts. That changes the given tables of Seebeck coefficients and conductivities by 5% or less, with a coefficient's size taken as at least 86 μV/K and at most 500. Any that it changes by over 5%, or doesn't give, is null, as is an axis's coefficient wherever its conductivity is. So is any mass or power factor that rests on one, or itself changes by over 10%, or whose best doping isn't settled.", "The undoped values hang on the gap, and the coefficient above all on the assumption that electrons and holes have the same relaxation time. At 900 K they hold only for a perfect crystal, since a real one's defects can outnumber so few carriers. At 300 and 600 K so few carriers cross the gap that they aren't given.", "The values without an axis are for grains of all orientations side by side. It can conduct under 5% as well along b and along c as it does at best, so the coefficient there is of little use.", "The highest power factor is sought among the dopings of 10¹⁷ to 10²¹ per cm³ that give the coefficient the carriers' own sign, and leave the Fermi level within 0.5 eV of the gap. At 900 K it is still rising at one of those limits."]}, "run_times": {"this_property": ["r²SCAN single point (24 atoms, 16 k-points): 16 s on 4 vCPUs (AMD EPYC).", "r²SCAN single point (24 atoms, 60 k-points): 18 s on 16 vCPUs (AMD EPYC).", "r²SCAN single point with band energies, 3 runs (24 atoms, 16 k-points): from 12 s (bands at 19 k-points) to 35 s (bands at 48 k-points) on 16 vCPUs (AMD EPYC), summing to 64 s.", "r²SCAN+SOC single point with band energies, 3 runs (24 atoms, 16 k-points): from 65 s (bands at 18 k-points) to 4.3 min (bands at 57 k-points) on 16 vCPUs (Intel Xeon), summing to 8.8 min.", "r²SCAN+SOC single point with band energies, 2 runs (24 atoms, 16 k-points): 5.5 min (bands at 144 k-points) and 5.6 min (bands at 145 k-points) on 16 vCPUs (Intel Xeon).", "BoltzTraP2, band interpolation and Boltzmann transport, 3 runs (24 atoms, 48 bands): from 21 s to 45 s (both of those: 396 irreducible k-points) on 4 vCPUs (AMD EPYC), summing to 94 s.", "Together these used 5.8 vCPU-hours."]}}